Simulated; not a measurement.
{"property": "core-level binding energies and their shifts (XPS)", "surface": "bare 4H-SiC(11-20)", "species": "EtSH (ethanethiol), adsorbed whole. Its S is bonded to 1 Si of the surface.", "structure_from": "r²SCAN+rVV10 in our DFT code relaxed it, after a search with a learned potential. It's the lowest structure found in which the adsorbate stays whole, but the search also met a lower product of a reaction. In that functional it lies at -1.55 eV from the clean slab and the free adsorbate.", "series": ["Core levels after adsorption of EtSH on the bare nonpolar faces of hexagonal semiconductors, changing the compound"], "slab": "The slab was cut from the bulk crystal, with 7 atomic layers and a bare, relaxed back. The lowest 3 are held. The best arrangements from annealing with the learned potential PET-MAD-S were at most 0.01 eV lower in DFT. Here its cell has 56 Si, 58 C, S and 6 H in all, on 1.07 nm², which makes 0.93 of the added species per nm².", "definition": "A binding energy is the energy that takes one electron out of that atom's core shell, with the other electrons relaxed and the nuclei held, as in the main line of an X-ray photoelectron spectrum (XPS). It counts from the clean face's vacuum level, with the substrate's own lines held where they are on the clean face, as spectra are aligned in practice. A measured spectrum counts from the sample's Fermi level, and so lies several eV lower, so it's the distances between the lines here, the substrate's included, that compare with one. A shift is this line less the other, so that a positive one is a higher binding energy. Its initial-state part is the change in the depth of the shell's Kohn–Sham level without a hole, and its final-state part is the rest, which is negative where the hole is better screened. Satellites, multiplets and vibrations are left out.", "method": "Plane-wave PAW DFT in VASP 6.6.1, in r²SCAN, HSE06 and PBEsol, all on that one structure, with a cutoff of 450 eV, real-space projectors, Gaussian smearing of 0.05 eV, a shifted 2×2 mesh, and the Coulomb kernel cut off across the vacuum. The PAW files are Si_GW, C, S_GW and H. Each energy is the difference of two self-consistent total energies, with and without the hole (ΔSCF). The hole is spherical and has no spin, and the rest of the core is frozen. The runs have no spin. The electron leaves the slab. Our own classical correction turns the thin slab, with a hole in every cell, into a thick solid with one hole. It treats the hole as a charge in a layered dielectric (after Komsa and Pasquarello, Phys. Rev. Lett. 110, 095505, 2013), whose permittivity is the slab's own answer to a field in r²SCAN. With a hole the bands' fillings are held, with few or no empty bands, so VASP's warnings of too few bands and of their order are expected. The energy is minimised until a step gains under 3 meV, or for at most 16 steps (twice, if those still gain over 30), in PBEsol from the ground state's orbitals, and then in each other functional from the last one's. That aims at the state which grows out of the ground state, though where the hole pulls an empty level down, electrons can drift into it. HSE06 took one point of that mesh, plus r²SCAN's change from there to the whole mesh. Charges are Bader's, from critic2, and count the hole's own. They're only a rough guide to a shift, since a hole makes its atom's basin swell, and the border between two atoms of one element moves easily. So a species' gain of Bader electrons overstates what the hole draws from the slab, most of all where its atom is bonded to the surface. A bond here is a distance within about 0.4 Å of the sum of two covalent radii.", "scale": "The calculation gives only differences, so each functional is made to match one measured line of each element, which no shift depends on: S 2p3/2 at 170.2 eV in H2S gas (as given by Jolly, 1980); C 1s at 290.84 eV in CH4 gas (as given by Wang and Chong, 2025); Si 2p3/2 at 107.1 eV in SiH4 gas (our estimate from the 107.3 eV that Ozaki et al., 2016 give for Si 2p, which we take for the doublet's centre).", "known_errors": "Our lab check was on bare and ended faces of Si, Ge, diamond and SiC, small organic molecules on Si and Ge, and bare III–V faces. r²SCAN missed 31 measured shifts between two lines of one element in one sample by 0.12 eV on average, or 25% of their mean size (HSE06 by 0.12 eV and PBEsol by 0.14 eV), and by 0.6 at most, and had the right sign in 24 of the 25 of 0.2 eV or more. It missed 6 distances between lines of unlike elements by 0.17 eV on average, or 0.06% (HSE06 by 0.16 eV and PBEsol by 0.24 eV), and by 0.3 at most. In a change of those from one species or surface to another it missed by 0.23 eV, or 25% of the changes' mean size. That met our own marks. It had no case like this one, with such a species on this sort of substrate, so these values' errors may be larger. On the molecules by which we chose the PAW files, r²SCAN's shifts differed on average from those of all-electron PySCF, whose whole core relaxes, by 0.29 eV for S (6%; 6 molecules; 0.05 eV in the final-state part alone), 0.05 eV for C (1%; 10 molecules; 0.03 eV in the final-state part alone) and 0.18 eV for Si (7%; 6 molecules; 0.11 eV in the final-state part alone). In tests on a few insulators and semiconductors, a line moved by 0.03 eV on average and 0.16 at most with the holes twice as far apart, at the same coverage (21 holes, in PBEsol); by 0.03 eV on average and 0.10 at most with a thicker slab (9 holes, in PBEsol); by 0.01 eV on average and 0.08 at most with a finer k-mesh (15 holes, in PBEsol); by 0.03 eV on average and 0.13 at most with a cutoff of 600 eV and exact projectors (9 holes, in r²SCAN). Between our thin slabs of one compound, the distance of the substrate's own lines from each other varies by up to about 0.4 eV (0.7 in SrTiO₃). No shift of a surface species from a free molecule was checked against measurements, and such a one also has the error of the face's vacuum level. The lines are for this coverage, and include the field of the species in the other cells. In three PBEsol tests outside metals, a quarter of the coverage moved a line by 0.14 to 0.37 eV, or 14 to 27% of the species' change to the vacuum level. A line also depends on its structure: bonds 0.02 Å shorter moved one molecule's Hf 4f by 0.22 eV.", "substrate": {"about": "Its own lines are of a hole on one atom near the clean slab's middle, which is only 5 Å under its outermost atoms, moved by their initial-state shifts to the mean of that element's atoms there.", "binding_energy_eV": {"Si 2p3/2": {"r²SCAN": 105.53, "HSE06": 105.56, "PBEsol": 105.57}, "C 1s": {"r²SCAN": 287.81, "HSE06": 287.9, "PBEsol": 288.1}}, "standard_deviation_of_those_atoms'_levels_in_r²SCAN_eV": {"Si": 0.1, "C": 0.08}, "electronic_permittivity_in_the_slab's_middle_in_r²SCAN": 7.4, "change_of_the_vacuum_level_from_the_clean_face's_in_r²SCAN_eV": -1.19}, "lines": [{"line": "S 2p3/2", "atom": "S1", "which_is": "S in EtSH, bonded to H and C, and to Si of the surface", "atoms_like_it_with_itself": 1, "bond_lengths_ang": {"H": [1.35], "C": [1.84], "surface Si": [2.34]}, "height_over_the_clean_face's_outermost_heavy_atom_ang": 1.8, "binding_energy_eV": {"r²SCAN": 169.73, "HSE06": 169.82, "PBEsol": 169.64}, "shifts": [{"from": "free EtSH's S bonded to H and C", "eV": {"r²SCAN": 0.56, "HSE06": 0.62, "PBEsol": 0.43}, "initial-state_part_in_r²SCAN_eV": 2.78, "final-state_part_in_r²SCAN_eV": -2.22}], "in_r²SCAN": {"bader_charge_without_and_with_the_hole_e": [-0.08, -0.17], "species'_gain_of_bader_electrons_with_the_hole": 0.34, "correction_for_the_hole's_images_already_included_eV": 3.21}}, {"line": "C 1s", "atom": "C2", "which_is": "C in EtSH, bonded to 2 H, C and S", "atoms_like_it_with_itself": 1, "bond_lengths_ang": {"H": [1.09, 1.09], "C": [1.51], "S": [1.84]}, "height_over_the_clean_face's_outermost_heavy_atom_ang": 3.0, "doubt": "Its energy was slow to settle, probably as electrons drifted into a level that the hole pulls down. So every functional's value may include some or all of that transfer, and a measured line may be split, or lie higher. ", "binding_energy_eV": {"r²SCAN": 291.21, "HSE06": 291.3, "PBEsol": 291.15}, "shifts": [{"from": "the substrate's own line", "eV": {"r²SCAN": 3.41, "HSE06": 3.41, "PBEsol": 3.05}, "initial-state_part_in_r²SCAN_eV": 2.28, "final-state_part_in_r²SCAN_eV": 1.13}, {"from": "free EtSH's C bonded to 2 H, C and S", "eV": {"r²SCAN": -0.33, "HSE06": -0.25, "PBEsol": -0.43}, "initial-state_part_in_r²SCAN_eV": 1.52, "final-state_part_in_r²SCAN_eV": -1.85}], "in_r²SCAN": {"bader_charge_without_and_with_the_hole_e": [-0.06, -1.08], "species'_gain_of_bader_electrons_with_the_hole": 0.31, "correction_for_the_hole's_images_already_included_eV": 3.41}}, {"line": "C 1s", "atom": "C3", "which_is": "C in EtSH, bonded to 3 H and C", "atoms_like_it_with_itself": 1, "bond_lengths_ang": {"H": [1.09, 1.09, 1.09], "C": [1.51]}, "height_over_the_clean_face's_outermost_heavy_atom_ang": 3.3, "binding_energy_eV": {"r²SCAN": 290.68, "HSE06": 290.7, "PBEsol": 290.61}, "shifts": [{"from": "the substrate's own line", "eV": {"r²SCAN": 2.88, "HSE06": 2.8, "PBEsol": 2.51}, "initial-state_part_in_r²SCAN_eV": 0.99, "final-state_part_in_r²SCAN_eV": 1.89}, {"from": "free EtSH's C bonded to 3 H and C", "eV": {"r²SCAN": -0.22, "HSE06": -0.21, "PBEsol": -0.31}, "initial-state_part_in_r²SCAN_eV": 1.21, "final-state_part_in_r²SCAN_eV": -1.43}], "in_r²SCAN": {"bader_charge_without_and_with_the_hole_e": [0.01, -1.08], "species'_gain_of_bader_electrons_with_the_hole": 0.17, "correction_for_the_hole's_images_already_included_eV": 3.56}}, {"line": "Si 2p3/2", "atom": "Si4", "which_is": "surface Si bonded to 3 C, and to S of the species", "atoms_like_it_with_itself": 1, "bond_lengths_ang": {"C": [1.8, 1.81, 1.89], "species S": [2.34]}, "height_over_the_clean_face's_outermost_heavy_atom_ang": -0.1, "binding_energy_eV": {"r²SCAN": 105.65, "HSE06": 105.72, "PBEsol": 105.66}, "shifts": [{"from": "the substrate's own line", "eV": {"r²SCAN": 0.11, "HSE06": 0.16, "PBEsol": 0.09}, "initial-state_part_in_r²SCAN_eV": 0.03, "final-state_part_in_r²SCAN_eV": 0.08}], "in_r²SCAN": {"bader_charge_without_and_with_the_hole_e": [2.7, 1.77], "correction_for_the_hole's_images_already_included_eV": 2.93}}], "agreement_of_the_functionals": {"shifts_whose_sign_they_agree_on": 5, "shifts_whose_sign_they_disagree_on": 0, "other_shifts_within_0.1_eV_of_zero_in_one_or_more": 1, "their_mean_span": "0.21 eV, or 17% of the shifts' mean size"}, "clean_face's_top_atoms'_binding_energies_in_r²SCAN_eV": ["C bonded to 3 Si, 0.0 Å deep: 287.25", "Si bonded to 3 C, 0.3 Å deep: 105.29", "Si bonded to 4 C, 1.5 Å deep: 105.42", "C bonded to 4 Si, 1.5 Å deep: 287.97"], "structure": {"about": "In Å, with z along the outward normal. The atoms with lines are numbered, and the rest of the species and the slab's nearest atoms follow.", "cell_ang": [[10.652, 0.0, 0.0], [0.0, 10.068, 0.0], [0.0, 0.0, 24.0]], "atoms": ["S1 0.00 0.00 0.00", "C2 -1.40 0.10 1.19", "C3 -2.09 -1.22 1.46", "Si4 -1.08 -0.86 -1.89", "H -2.91 -1.06 2.17", "H -2.50 -1.65 0.55", "H -1.40 -1.95 1.90", "H -2.07 0.82 0.73", "H -0.97 0.54 2.09", "H 0.48 -1.19 0.44", "C -0.99 -2.65 -1.80", "C -2.73 -0.11 -1.90", "C -0.10 -0.17 -3.35", "Si -2.60 1.62 -2.09", "Si -1.86 -3.30 -3.30", "Si -3.65 -0.79 -3.33", "Si -1.00 -0.80 -4.90", "Si 0.58 -3.42 -2.08", "Si 1.65 -0.79 -3.35", "Si -0.11 1.71 -3.31", "C -1.01 2.37 -1.81", "C 2.58 -0.12 -1.90", "C -3.63 -2.67 -3.36", "C -1.00 -2.69 -4.90", "C -2.78 -0.18 -4.92"]}, "run_times": ["the ground state of a slab in VASP, in PBEsol and then r²SCAN, with its answer to a field (121 atoms): 513 s on 16 vCPUs (Intel Xeon).", "the ground state of a slab in VASP, in PBEsol and then r²SCAN and then HSE06 (121 atoms): 1,445 s on 16 vCPUs (AMD EPYC).", "a core hole of a slab in VASP, in PBEsol and then r²SCAN, 4 runs (121 atoms): 314 to 431 s each on 16 vCPUs (AMD EPYC, Intel Xeon).", "a core hole of a slab in VASP, in PBEsol and then r²SCAN and then HSE06, 4 runs (121 atoms): 570 to 1,074 s each on 16 vCPUs (AMD EPYC, Intel Xeon)."]}